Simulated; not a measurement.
{"formula": "C2H3O3PPb", "space_group": "R-3", "property": "spin–orbit splittings at the band edges", "method": {"name": "r²SCAN with spin–orbit coupling", "program": "dft", "known_error": "In our tests on 11 semiconductors with no atom heavier than tellurium, r²SCAN's split-off energies were typically 5% under the measured ones (in Carrier and Wei, arXiv:cond-mat/0403409), while its gaps are usually too narrow, and its spin splittings have had only one test against measurement (Sakano et al., arXiv:1205.3005)."}, "notes": ["The bands, and so the gap, were made self-consistent with spin–orbit coupling, with no atom moved.", "The crystal has an inversion, which with time reversal keeps every level twofold, so no band's spins are split.", "Coordinates of k are in the reciprocal axes of the conventional cell.", "The remaining notes are on the crystal's structure and ground state.", "The gap in r²SCAN+rVV10 is typically 20 to 30% too narrow, by our tests."], "structure": {"cell": {"a": 19.703, "c": 6.841}, "sites": [["Pb", "18f", 0.0487, 0.4464, 0.3603], ["H", "18f", 0.0267, 0.0761, 0.3141], ["H", "18f", 0.0359, 0.8973, 0.8329], ["H", "18f", 0.0901, 0.8755, 0.3521], ["C", "18f", 0.0174, 0.1212, 0.2505], ["C", "18f", 0.0705, 0.1968, 0.2708], ["P", "18f", 0.0578, 0.4516, 0.8382], ["O", "18f", 0.009, 0.4045, 0.0137], ["O", "18f", 0.0159, 0.761, 0.9468], ["O", "18f", 0.0117, 0.474, 0.6973]], "relaxed_in": "r²SCAN+rVV10", "starting_structure": "a measured one from the Crystallography Open Database"}, "values": {"r²SCAN_gap_without_the_coupling_eV": 4.19, "r²SCAN_gap_with_the_coupling_eV": 4.15, "valence_top_at": "zone-boundary point k = (0, 1, 0.5)", "conduction_bottom_at": "near k = (0, 1, 0.25)", "valence_spin_splitting_meV": 0, "valence_spin_splitting_coefficient_α_eV_Å": 0, "conduction_spin_splitting_meV": 0, "conduction_spin_splitting_coefficient_α_eV_Å": 0}, "ground_state": {"method": "r²SCAN+rVV10", "program": "dft", "energy_above_hull_meV_per_atom": 142, "magnetic_order": "none"}, "notes_on_the_results": {"notes": ["Without the coupling, neither edge is a threefold level that lies clear of the other bands, so no split-off energy is given."]}, "run_times": {"this_property": ["r²SCAN single point, 2 runs (60 atoms): 9 s (16 k-points) and 16 s (54 k-points) on 16 vCPUs (AMD EPYC).", "r²SCAN single point with band energies, 3 runs (60 atoms, 16 k-points): from 22 s (bands at 33 k-points) to 33 s (bands at 38 k-points) on 16 vCPUs (AMD EPYC), summing to 82 s.", "r²SCAN+SOC single point with band energies (60 atoms, 16 k-points, with a search for the band edges over many further k-points): 31 s on 16 vCPUs (AMD EPYC).", "Together these used 37 vCPU-minutes."]}}